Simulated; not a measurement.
{"formula": "Sr2InAlO5", "space_group": "Cmc2_1", "property": "effective masses", "method": {"name": "r²SCAN without spin–orbit coupling or phonons, as the bare bands' conductivity masses, averaged over each edge's carriers at 300 K", "program": "The DFT code and BoltzTraP2 26.3.1", "known_error": "We have no test on bands as narrow as its holes', whose masses depend strongly on the functional, and whose real carriers often hop as small polarons, while in our tests the electrons' masses of 12 semiconductors were 8% off HSE06's."}, "notes": ["A carrier's mass is the harmonic mean over directions.", "The distance to the next band is the least at one k-point, among the states within 0.1 eV of the edge.", "The remaining notes are on the crystal's structure and ground state.", "The gap in r²SCAN is typically 20 to 30% too narrow, by our tests."], "structure": {"cell": {"a": 3.3, "b": 14.096, "c": 10.668}, "sites": [["Sr", "4a", 0, 0.1026, 0], ["Sr", "4a", 0, 0.137, 0.3526], ["In", "4a", 0, 0.2121, 0.6424], ["Al", "4a", 0, 0.4506, 0.2368], ["O", "4a", 0, 0.043, 0.6626], ["O", "4a", 0, 0.287, 0.0092], ["O", "4a", 0, 0.3243, 0.2738], ["O", "4a", 0, 0.3596, 0.6702], ["O", "4a", 0, 0.4971, 0.8843]], "relaxed_in": "r²SCAN", "starting_structure": "a calculated one from the Alexandria database"}, "values": {"electron_mass_mₑ": 0.37, "electron_masses_by_direction_mₑ": {"along a": 0.34, "along b": 0.37, "along c": 0.42}, "electron_density_of_states_mass_mₑ": 0.37, "effective_density_of_conduction_states_at_300_K_per_cm3": 5.6e+18, "conduction_bottom_at": "Γ", "distance_to_the_next_conduction_band_eV": 1.13, "hole_mass_mₑ": 6.5, "hole_masses_by_direction_mₑ": {"along a": 4.3, "along c": 6.6, "along b": 13}, "hole_density_of_states_mass_mₑ": 7.8, "effective_density_of_valence_states_at_300_K_per_cm3": 5.5e+20, "valence_top_at": "Γ", "distance_to_the_next_valence_band_eV": 0.0}, "ground_state": {"method": "r²SCAN", "program": "dft", "energy_above_hull_meV_per_atom": 66, "magnetic_order": "none"}, "run_times": {"this_property": ["r²SCAN single point with band energies, 6 runs (18 atoms, 81 k-points): from 15 s (bands at 270 k-points) to 28 s (bands at 320 k-points) on 16 vCPUs (AMD EPYC), summing to 1.9 min.", "BoltzTraP2, band interpolation and Boltzmann transport (18 atoms, 9 bands, 605 irreducible k-points): 19 s on 4 vCPUs (AMD EPYC).", "Together these used 32 vCPU-minutes."]}}